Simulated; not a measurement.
{"material": "amorphous SiO₂/largely crystalline HfO₂ with an oxide layer of 75% Ti and 25% Te", "family": "dipole layers between amorphous silica and largely crystalline hafnia", "design": {"dopant": "Ti", "codopant": "Te", "share": 25}, "added_cations_1e14_per_cm2": {"Te": 1.81, "Ti": 5.44}, "method": "Learned potentials made this structure. NEP89 quenched the two films, and PET-MAD relaxed them, and then, with every mass set to 25 u, melted the middle of the stack at 5000 K, held it at 3200 K for 4.5 ps, cooled it to 1400 K in 9 ps and then to 100 K, and relaxed it. r²SCAN at 500 eV (PAW, Γ point, dipole correction) then relaxed it for up to 12 steps, towards 0.12 eV/Å. Atoms tagged 0 stayed where the potentials put them, and those tagged 2 moved as one body. The undoped stacks' and crystalline oxides' values were calculated beforehand in the DFT code, with the same PAW files. A threshold shift is the vacuum step of a blank, which is the same stack with a layer of HfO₂, less this stack's.", "check_against_measurements": "This method missed its check: for six elements, differences between mean shifts were 0.32 V off, where 0.25 was allowed and predicting no change gives 0.44. That supports a large change's direction, and not its size. The other quantities are unchecked. No measured shift was compared for Te. Measured with Ti alone, in other stacks: about +0.25 V for 1 nm of its oxide (Maeng et al., Applied Physics Letters 96, 082905, 2010).", "limits": "There is no silicon channel, gate metal or fixed charge, and the layer was put at the interface by hand. The potentials have no explicit long-range electrostatics. PET-MAD's energies favour large dipoles more than r²SCAN's do, so it probably exaggerates differences between layers. The slab's free faces can set its gap. The melt's height is fixed by an assumed volume for each oxide, which the added thickness mostly repeats.", "note": "This is one small glass. Its step scatters from glass to glass by 0.6 to 1.2 V, depending on the layer, so only the mean of many is a prediction. A state's shares are as the DFT code divides it among the atoms, and another division would give other shares.", "zero_of_the_shifts": "The blank only adds HfO₂ to HfO₂, which should shift nothing, yet its vacuum step lies 0.26 ± 0.05 V from that of the stack with no layer, for an unknown cause. So the zero of these shifts is unsure by about that much, and those from the blank were mostly more negative than the measured ones.", "threshold_shift_of_all_cells_V": {"mean": -0.373, "standard_error": 0.063, "cells": 126, "mean_from_the_stack_with_no_layer": -0.104}, "r2SCAN": {"vacuum_step_hafnia_less_silica_eV": -1.243, "slab_gap_eV": 3.134, "highest_filled_state_shares": {"O": 0.92, "Si": 0.0, "Hf": 0.05, "Ti": 0.01, "Te": 0.01}, "lowest_empty_state_shares": {"O": 0.2, "Si": 0.01, "Hf": 0.01, "Ti": 0.78, "Te": 0.0}, "threshold_shift_V": -0.301, "largest_force_left_eV_per_angstrom": 1.159, "dopants": {"Te": {"effective_coordination_number": 3.66, "oxygen_bond_angstrom": 1.963, "share_of_its_oxygens_on_Si": 0.75, "share_of_its_oxygens_on_Hf": 0.25}, "Ti": {"effective_coordination_number": 4.12, "oxygen_bond_angstrom": 1.86, "share_of_its_oxygens_on_Si": 0.33, "share_of_its_oxygens_on_Hf": 0.62}}, "Si_O_Si_bridges": 41, "oxygens_on_one_Si": 14, "O_O_bonds": 0}, "structure_from_the_learned_potentials": {"cell_angstrom": [10.5, 10.5, 29.0], "elements": "O Si Si Si O O O Si O O O O O O O Si O O Si Si O O Si O O Si O O Si O Si O Si O Si O O O Si O O O O O Si Si O O O Si O O O O Si O O Si O O O O O Si O Si O Si Si Si O O O O O Hf O Hf O O Hf Hf Hf Hf Hf O O O Hf O O O O Hf O Hf O O O O O O O O O O O O O Hf O Hf Hf O Hf Hf O O O O Hf Hf O O O Hf O O Hf O Hf Hf Hf O O O Hf O O O O Hf O O O O O O Ti O O Ti O Ti O Ti Ti Te O Ti Te O O O O O O O", "tags": "111010100110101011000100100011101000011111101111011010101000010100111010111121111111212121222221221212221222122122211111211122211122221122122121111111111111111111111111", "positions_angstrom": [[0.094, 9.599, 12.777], [6.112, 9.812, 10.035], [9.9, 0.526, 12.488], [6.634, 8.382, 7.34], [4.084, 4.199, 10.708], [3.826, 2.789, 8.655], [6.66, 0.822, 9.828], [9.465, 2.589, 8.108], [0.504, 2.255, 7.644], [9.126, 1.086, 13.786], [9.916, 7.935, 10.91], [0.215, 10.23, 7.601], [6.658, 9.183, 11.428], [9.564, 5.928, 5.92], [4.484, 9.636, 9.949], [0.152, 10.073, 5.966], [2.766, 5.305, 8.688], [6.911, 4.597, 11.478], [8.408, 1.641, 5.671], [4.251, 2.934, 7.115], [5.741, 6.997, 7.342], [2.796, 4.015, 15.221], [5.97, 5.375, 7.263], [7.142, 5.053, 6.199], [6.066, 6.8, 10.685], [5.689, 0.572, 5.933], [8.088, 7.968, 6.797], [10.138, 7.206, 8.231], [1.608, 1.957, 10.992], [3.166, 6.732, 10.874], [6.925, 5.529, 10.141], [8.391, 1.663, 7.306], [3.055, 3.929, 9.48], [6.766, 9.087, 8.782], [2.854, 0.858, 5.979], [1.548, 0.157, 5.307], [4.211, 0.313, 5.263], [1.407, 0.81, 9.841], [9.865, 6.77, 9.767], [6.638, 7.232, 13.363], [2.209, 8.087, 9.146], [8.894, 0.357, 11.238], [1.663, 3.331, 10.11], [4.683, 4.481, 6.816], [10.4, 8.013, 12.464], [4.712, 0.221, 15.653], [8.298, 8.946, 15.421], [8.954, 2.373, 9.661], [3.076, 2.492, 6.054], [6.613, 3.475, 12.579], [0.713, 5.928, 10.075], [6.43, 4.784, 8.699], [8.463, 5.982, 9.887], [9.149, 4.119, 7.711], [5.988, 7.804, 12.007], [2.651, 0.53, 7.589], [4.457, 8.235, 12.358], [9.586, 7.378, 6.697], [9.504, 0.503, 5.272], [8.792, 3.213, 5.272], [6.974, 1.133, 5.082], [2.993, 2.108, 11.884], [6.045, 9.573, 6.427], [3.559, 3.634, 12.113], [5.433, 1.809, 6.97], [8.686, 4.574, 6.217], [4.606, 7.486, 16.375], [7.929, 1.473, 10.582], [2.152, 6.522, 9.59], [1.196, 0.878, 8.223], [7.184, 3.408, 14.087], [10.424, 8.464, 5.8], [10.445, 5.217, 17.767], [3.41, 9.835, 15.393], [1.406, 2.584, 20.168], [8.447, 6.638, 17.972], [10.188, 1.317, 22.102], [3.107, 3.836, 19.709], [5.31, 0.253, 17.208], [4.706, 5.06, 19.619], [6.58, 9.054, 19.777], [10.217, 4.084, 19.761], [10.31, 9.137, 19.806], [8.458, 1.686, 18.477], [6.688, 5.096, 23.491], [1.436, 5.158, 19.989], [4.939, 9.048, 23.855], [5.058, 2.682, 20.314], [4.939, 7.68, 22.385], [1.323, 7.274, 12.791], [3.183, 3.845, 21.905], [6.687, 6.563, 22.096], [10.191, 3.845, 21.908], [10.187, 5.094, 23.494], [3.185, 1.316, 22.1], [0.898, 3.84, 16.401], [4.934, 3.798, 23.856], [1.44, 9.044, 23.857], [7.976, 1.112, 16.473], [10.186, 6.564, 22.101], [4.764, 10.425, 19.814], [1.439, 3.798, 23.868], [1.436, 0.987, 23.918], [8.437, 0.991, 23.916], [1.494, 10.344, 20.134], [8.434, 6.242, 23.915], [6.694, 3.843, 21.908], [4.938, 0.989, 23.91], [5.204, 4.538, 16.336], [4.938, 2.43, 22.384], [6.695, 9.093, 21.902], [1.417, 1.197, 18.485], [1.437, 7.679, 22.382], [1.436, 6.241, 23.915], [8.438, 7.681, 22.383], [1.396, 6.551, 18.418], [0.604, 5.23, 14.768], [7.152, 0.384, 19.208], [6.572, 5.882, 18.345], [1.412, 7.818, 20.202], [10.187, 10.341, 23.488], [3.151, 9.102, 19.783], [9.941, 0.219, 18.603], [6.044, 10.026, 15.006], [3.189, 6.565, 22.1], [6.69, 10.344, 23.487], [10.19, 9.094, 21.901], [4.973, 7.959, 20.293], [6.628, 4.256, 19.744], [8.506, 2.729, 20.252], [1.437, 2.432, 22.392], [8.439, 2.434, 22.389], [3.186, 10.341, 23.487], [8.442, 3.799, 23.866], [8.204, 6.288, 16.04], [8.544, 5.244, 19.605], [3.186, 5.093, 23.492], [6.691, 1.315, 22.097], [3.438, 2.082, 18.549], [4.939, 6.241, 23.918], [8.441, 9.048, 23.858], [4.66, 5.967, 17.662], [3.187, 9.093, 21.9], [10.233, 2.753, 18.236], [9.358, 7.272, 13.423], [7.167, 2.172, 11.836], [10.171, 7.752, 18.32], [2.42, 4.607, 12.697], [4.486, 3.535, 15.108], [3.271, 7.469, 18.467], [2.718, 4.871, 17.833], [8.402, 2.226, 14.958], [6.652, 2.816, 18.33], [5.162, 1.422, 18.845], [1.751, 7.33, 16.392], [8.021, 7.355, 14.597], [3.082, 8.49, 16.653], [2.128, 5.983, 14.073], [4.584, 1.761, 15.212], [7.152, 9.861, 16.456], [3.122, 8.676, 10.97], [1.548, 2.021, 16.672], [9.636, 3.218, 15.597], [2.521, 9.864, 17.94], [8.408, 8.196, 20.243], [0.472, 1.691, 12.089], [7.221, 8.485, 17.852], [4.945, 3.605, 13.04]]}, "structure_after_r2SCAN": {"cell_angstrom": [10.5, 10.5, 29.0], "elements": "O Si Si Si O O O Si O O O O O O O Si O O Si Si O O Si O O Si O O Si O Si O Si O Si O O O Si O O O O O Si Si O O O Si O O O O Si O O Si O O O O O Si O Si O Si Si Si O O O O O Hf O Hf O O Hf Hf Hf Hf Hf O O O Hf O O O O Hf O Hf O O O O O O O O O O O O O Hf O Hf Hf O Hf Hf O O O O Hf Hf O O O Hf O O Hf O Hf Hf Hf O O O Hf O O O O Hf O O O O O O Ti O O Ti O Ti O Ti Ti Te O Ti Te O O O O O O O", "tags": "111010100110101011000100100011101000011111101111011010101000010100111010111121111111212121222221221212221222122122211111211122211122221122122121111111111111111111111111", "positions_angstrom": [[0.182, 9.632, 12.781], [6.174, 9.772, 10.085], [10.018, 0.573, 12.494], [6.634, 8.382, 7.34], [4.175, 4.204, 10.716], [3.826, 2.789, 8.655], [6.711, 0.788, 9.918], [9.465, 2.589, 8.108], [0.504, 2.255, 7.644], [9.314, 1.186, 13.8], [9.949, 7.996, 10.863], [0.215, 10.23, 7.601], [6.742, 9.093, 11.445], [9.564, 5.928, 5.92], [4.546, 9.616, 10.024], [0.152, 10.073, 5.966], [2.829, 5.339, 8.728], [7.014, 4.573, 11.427], [8.408, 1.641, 5.671], [4.251, 2.934, 7.115], [5.741, 6.997, 7.342], [3.088, 4.557, 15.311], [5.97, 5.375, 7.263], [7.142, 5.053, 6.199], [6.048, 6.755, 10.687], [5.689, 0.572, 5.933], [8.088, 7.968, 6.797], [10.138, 7.206, 8.231], [1.712, 1.972, 10.983], [3.204, 6.732, 10.93], [6.955, 5.527, 10.121], [8.391, 1.663, 7.306], [3.12, 3.955, 9.503], [6.766, 9.087, 8.782], [2.854, 0.858, 5.979], [1.548, 0.157, 5.307], [4.211, 0.313, 5.263], [1.444, 0.837, 9.834], [9.891, 6.791, 9.766], [6.663, 7.084, 13.355], [2.267, 8.113, 9.21], [8.991, 0.379, 11.268], [1.733, 3.365, 10.142], [4.683, 4.481, 6.816], [10.443, 8.065, 12.413], [5.309, 0.929, 15.685], [8.209, 9.096, 15.025], [8.972, 2.372, 9.662], [3.076, 2.492, 6.054], [6.756, 3.511, 12.59], [0.74, 5.949, 10.079], [6.43, 4.784, 8.699], [8.478, 6.027, 9.872], [9.149, 4.119, 7.711], [6.03, 7.734, 12.025], [2.651, 0.53, 7.589], [4.517, 8.219, 12.403], [9.586, 7.378, 6.697], [9.504, 0.503, 5.272], [8.792, 3.213, 5.272], [6.974, 1.133, 5.082], [3.124, 2.092, 11.844], [6.045, 9.573, 6.427], [3.69, 3.609, 12.127], [5.433, 1.809, 6.97], [8.686, 4.574, 6.217], [5.524, 8.228, 16.452], [7.993, 1.465, 10.62], [2.198, 6.544, 9.635], [1.196, 0.878, 8.223], [7.389, 3.608, 14.061], [10.424, 8.464, 5.8], [11.135, 5.598, 17.632], [4.153, 10.403, 15.251], [2.036, 3.004, 20.048], [9.139, 7.04, 17.949], [10.862, 1.723, 22.013], [3.776, 4.304, 19.605], [5.91, 0.495, 17.199], [5.438, 5.465, 19.608], [7.246, 9.491, 19.737], [10.887, 4.484, 19.685], [10.992, 9.517, 19.715], [9.069, 2.029, 18.375], [7.362, 5.502, 23.401], [2.084, 5.578, 19.876], [5.613, 9.454, 23.766], [5.756, 3.078, 20.227], [5.613, 8.086, 22.295], [1.366, 7.336, 12.7], [3.857, 4.251, 21.815], [7.361, 6.97, 22.007], [10.865, 4.251, 21.818], [10.861, 5.5, 23.404], [3.859, 1.722, 22.01], [0.975, 4.026, 16.24], [5.609, 4.205, 23.766], [2.114, 9.45, 23.767], [8.599, 1.086, 16.546], [10.86, 6.97, 22.011], [5.401, 10.842, 19.783], [2.114, 4.204, 23.778], [2.111, 1.393, 23.828], [9.111, 1.397, 23.827], [2.169, 10.75, 20.049], [9.108, 6.648, 23.825], [7.368, 4.249, 21.818], [5.612, 1.395, 23.82], [5.693, 5.391, 16.025], [5.612, 2.836, 22.294], [7.369, 9.499, 21.812], [2.097, 1.595, 18.391], [2.111, 8.085, 22.292], [2.11, 6.647, 23.825], [9.112, 8.087, 22.293], [2.107, 6.937, 18.259], [0.796, 5.464, 14.678], [7.749, 0.855, 19.287], [7.26, 6.297, 18.326], [2.097, 8.215, 20.097], [10.862, 10.747, 23.398], [3.807, 9.533, 19.697], [10.607, 0.654, 18.606], [6.721, 11.268, 14.886], [3.863, 6.971, 22.011], [7.364, 10.751, 23.397], [10.864, 9.5, 21.811], [5.654, 8.356, 20.178], [7.333, 4.643, 19.656], [9.145, 3.133, 20.157], [2.111, 2.838, 22.302], [9.114, 2.84, 22.3], [3.861, 10.747, 23.397], [9.117, 4.205, 23.776], [8.721, 6.589, 16.072], [9.244, 5.669, 19.545], [3.86, 5.5, 23.402], [7.365, 1.722, 22.007], [4.078, 2.513, 18.495], [5.613, 6.647, 23.828], [9.115, 9.454, 23.768], [5.369, 6.542, 17.68], [3.861, 9.499, 21.81], [10.745, 3.214, 18.113], [9.374, 7.314, 13.334], [7.279, 2.176, 11.894], [10.878, 8.159, 18.189], [2.55, 4.56, 12.752], [4.81, 4.162, 15.131], [3.93, 7.968, 18.34], [3.548, 5.39, 17.868], [8.469, 2.236, 14.943], [7.289, 3.201, 18.176], [5.812, 1.841, 18.827], [2.584, 7.739, 16.23], [8.093, 7.36, 14.564], [3.828, 9.013, 16.51], [2.347, 6.112, 13.948], [4.912, 2.512, 15.867], [7.561, 10.074, 16.379], [3.178, 8.681, 11.025], [1.991, 2.376, 16.559], [9.727, 3.286, 15.596], [3.169, 10.33, 17.83], [9.086, 8.577, 20.14], [0.603, 1.718, 12.1], [7.96, 8.917, 17.821], [5.084, 3.597, 13.049]]}, "run_times": ["melt and quench of 2 cells with the learned potential PET-MAD, 64 runs (168 atoms): 2,744 to 5,994 s each on 4 vCPUs (AMD EPYC, Intel Xeon).", "r²SCAN relaxation, 128 runs (168 atoms): 97 to 1,153 s each on 16 vCPUs (AMD EPYC, Intel Xeon).", "HSE06 single point, 4 runs (168 atoms): 422 to 689 s each on 16 vCPUs (AMD EPYC, Intel Xeon)."]}